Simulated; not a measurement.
{"formula": "Hf3Co2Ru", "space_group": "P4/mmm", "property": "relaxed structure and formation energy", "method": {"name": "r²SCAN", "program": "our DFT code", "known_error": "On magnetic metals in our tests, it missed measured formation enthalpies by 0.08 eV per atom and volumes by 2% on average. Its competing phases and elements may have used any of our builds. Put on one zero, their energies agreed within 0.13 meV per atom in nine of ten, but about one magnetic run in fifty ended in another state."}, "notes": ["A learned potential took the relaxation's first steps, and DFT finished it. No distortion of lower symmetry was looked for, except any that an order of spins or orbitals brings, so the crystal may be unstable against one.", "The values with spin–orbit coupling rest on a further run, with no atom moved and the spins started along c. All the others leave it out. In our tests on six compounds, our DFT code and VASP differed by 0.01 eV per atom on average in the coupling's effect on the formation energy.", "The hull is built from a list of measured and predicted phases of these elements, in the same method. Most of those were relaxed by a learned potential and then loosely by DFT, which in a few left the potential's cell as it was.", "In our tests the cohesive energies of 22 transition metals missed by 0.4 eV per atom on average, and a compound carries its elements' errors in proportion.", "The states at the Fermi level are averaged over about 0.1 eV.", "A label such as Hf1 counts that element's sites, in the structure's order.", "The formation energy is relative to hcp Hf, ferromagnetic fcc Co (lower in r²SCAN than its usual form) and hcp Ru.", "Our list of phases has no other structure of this formula, so none was compared.", "r²SCAN puts the magnetic metals Cr, Fe and Co too low in energy beside many of their compounds, so one that has been made can seem unstable, most of all where that element is among its competing phases. In our tests, the formation energies of CoSb, Co₂P, Zr₂Co, HfCo₂, FeGe, FeSi and Cr₃Si lay about 0.1 to 0.2 eV per atom above measured ones, but those of Pt's alloys with Cr or Fe (CrPt₃, FePt, FePt₃ and Fe₃Pt) lay about as far below.", "r²SCAN can give a metal moments that are too large, or that the real one lacks, and can choose the wrong order."], "structure": {"cell": {"a": 3.187, "c": 9.604}, "sites": [["Hf", "1a", 0, 0, 0], ["Hf", "2g", 0, 0, 0.3297], ["Co", "2h", 0.5, 0.5, 0.1661], ["Ru", "1d", 0.5, 0.5, 0.5]], "relaxed_in": "r²SCAN", "before_relaxation": {"source": "a calculated one from the Alexandria database", "space_group": "P4/mmm", "cell": {"a": 3.192, "c": 9.546}, "sites": [["Hf", "1a", 0, 0, 0], ["Hf", "2g", 0, 0, 0.3277], ["Co", "2h", 0.5, 0.5, 0.1641], ["Ru", "1d", 0.5, 0.5, 0.5]]}}, "values": {"formation_energy_eV_per_atom": -0.552, "energy_above_hull_meV_per_atom": 11, "cohesive_energy_eV_per_atom": 6.36, "band_gap_eV": 0.0, "states_at_fermi_level_per_eV_per_atom": 0.36, "unenhanced_sommerfeld_coefficient_mJ_per_K2_per_mol_of_atoms": 0.85, "density_g_per_cm3": 12.84, "volume_Å3_per_atom": 16.26, "magnetic_order": "ferromagnetic", "kind_of_order_is_decided_in_this_method": true, "net_moment_μB_per_formula_unit": 2.01, "formation_energy_with_spin_orbit_eV_per_atom": -0.562, "band_gap_with_spin_orbit_eV": 0.0, "states_at_fermi_level_with_spin_orbit_per_eV_per_atom": 0.34, "dimensions_of_bonding": 3, "is_polar": false, "nearest_neighbours_Å": {"Hf–Co": 2.75, "Hf–Ru": 2.79}, "neighbours": {"Hf1": "8 Co at 2.76 Å and 6 Hf (2 at 3.17 and 4 at 3.19 Å)", "Hf2": "4 Co at 2.75 Å, 4 Ru at 2.79 Å and 6 Hf (1 at 3.17, 4 at 3.19 and 1 at 3.27 Å)", "Co": "8 Hf (4 at 2.75 and 4 at 2.76 Å), 5 Co at 3.19 Å and 1 Ru at 3.21 Å", "Ru": "8 Hf at 2.79 Å, 4 Ru at 3.19 Å and 2 Co at 3.21 Å"}, "lowest_mixture_of_other_formulas": [{"formula": "HfCo", "space_group": "Pm-3m", "share_of_atoms": 0.667, "formation_energy_eV_per_atom": -0.412, "structure_is_from": "the Materials Project"}, {"formula": "HfRu", "space_group": "Pm-3m", "share_of_atoms": 0.333, "formation_energy_eV_per_atom": -0.864, "structure_is_from": "the Materials Project"}], "energy_above_that_mixture_meV_per_atom": 11}, "run_times": {"relaxation_and_ground_state": ["The learned potential PET-OMat, first guess at the structure, which DFT may not use (6 atoms): 7 s on 4 vCPUs (Intel Xeon).", "Our DFT code, r²SCAN single point, 17 runs: from 8 s (6 atoms, 324 k-points, light settings) to 42 s (12 atoms, 200 k-points, spin-polarised, light settings) on 4 vCPUs (AMD EPYC), summing to 6.5 min.", "Our DFT code, r²SCAN single point, 2 runs (spin-polarised): 33 s (12 atoms, 484 k-points) and 35 s (24 atoms, 96 k-points, light settings) on 16 vCPUs (AMD EPYC).", "Our DFT code, r²SCAN relaxation, 5 runs (spin-polarised): from 14 s (6 atoms, 392 k-points, 6 steps) to 74 s (24 atoms, 96 k-points, 5 steps) on 16 vCPUs (AMD EPYC), summing to 2.9 min.", "Our DFT code, r²SCAN single point with band energies (6 atoms, 968 k-points, bands at 234 k-points, spin-polarised): 11 s on 16 vCPUs (AMD EPYC).", "Our DFT code, r²SCAN single point with density of states (6 atoms, 243 k-points, 1,944-point k-mesh for the density of states, spin-polarised): 23 s on 4 vCPUs (AMD EPYC).", "Our DFT code, r²SCAN+SOC single point with density of states (6 atoms, 243 k-points, 1,944-point k-mesh for the density of states): 29 s on 16 vCPUs (AMD EPYC).", "Together these used 1.7 vCPU-hours."]}}